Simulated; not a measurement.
{"formula": "CaLa2PtO6", "space_group": "P2_1/c", "property": "surface energy and band edges", "of": {"face": "(0 0 1)", "termination": "half a plane of La, with O at 0.13 Å beneath it as cut"}, "method": {"name": "r²SCAN on a slab, with HSE06 for the band edges that are marked so", "program": "dft", "known_error": "In our tests on ten faces, ionisation energies were on average 0.4 eV off in HSE06 and 0.8 in r²SCAN, and up to 1.1 and 1.7 too low (MgO), and seven faces' affinities 0.3 and 0.4 eV off on average, and up to 0.9 and 1.2; the surface energy is untested."}, "notes": ["The band edges are the crystal's own, and leave out the face's states in the gap.", "The cut leaves half of one plane on each side, and a face that ends in a whole plane can have very different values.", "The cut breaks 23.7 La–O (2.44 to 2.92 Å) and 5.9 Ca–O (2.27 Å) bonds per nm², for the two new faces together.", "The slab is bare and stoichiometric. A learned potential (PET-OMat) chose its cut and starting positions, from which r²SCAN relaxed it, with its middle held. A reconstruction may have been missed.", "The values leave out spin–orbit coupling.", "The remaining notes are on the crystal's structure and ground state.", "In our tests on compounds of Rh, Ir, Pd, Pt or Au with oxygen or a halogen, the gap in r²SCAN was typically 30 to 50% narrower than HSE06's, which may itself be too wide."], "caution": "Some of these results are doubtful; see the notes after them.", "structure": {"cell": {"a": 5.689, "b": 5.939, "c": 9.909, "beta": 124.52}, "sites": [["Ca", "2a", 0, 0, 0], ["La", "4e", 0.266, 0.0572, 0.7491], ["Pt", "2d", 0.5, 0, 0.5], ["O", "4e", 0.1575, 0.0417, 0.2663], ["O", "4e", 0.2646, 0.6872, 0.0532], ["O", "4e", 0.3801, 0.2154, 0.0605]], "relaxed_in": "r²SCAN", "starting_structure": "a calculated one from the Alexandria database", "slab": {"atoms": 60, "thickness_A": 24.5, "surface_cell": {"a": 5.69, "b": 5.94, "gamma": 90.0}}}, "values": {"surface_energy_J_per_m2": 1.78, "ionisation_energy_eV": 3.43, "electron_affinity_eV": 0.68, "ionisation_energy_hse06_eV": 4.15, "electron_affinity_hse06_eV": 0.08, "gap_at_face_eV": 2.29, "filled_surface_states_above_valence_top_eV": 0.11, "empty_surface_states_below_conduction_bottom_eV": 0.35, "tensile_surface_stress_averaged_over_directions_N_per_m": 0.2, "outer_atoms_move_out_from_slab_middle_A": {"La": -0.37}}, "ground_state": {"method": "r²SCAN", "program": "dft", "energy_above_hull_meV_per_atom": 0, "magnetic_order": "none"}, "notes_on_the_results": {"notes": ["The lowest of the face's empty states lies only 1.03 eV under the vacuum level, and so may reach well outside the face.", "Another cut of this face, which the learned potential puts about as low or lower, wasn't calculated to the end or failed a check."]}, "run_times": {"this_property": ["The learned potential PET-OMat, first guess at the structure, which DFT may not use (20 atoms): 6 s on 4 vCPUs (Intel Xeon).", "The learned potential PET-OMat, screening and relaxations of candidate slabs, 4 runs (at most 128 atoms): from 87 s (1 face) to 14 min (14 faces) on 16 vCPUs (AMD EPYC), summing to 19 min.", "r²SCAN relaxation in a fixed cell, 6 runs (cell with vacuum): from 25 s (40 atoms, 6 k-points, 6 steps) to 58 s (60 atoms, 6 k-points, 7 steps) on 16 vCPUs (Intel Xeon), summing to 4.0 min.", "r²SCAN single point, 11 runs: from 12 s (20 atoms, 120 k-points) to 6.1 min (60 atoms, 100 k-points, cell with vacuum) on 16 vCPUs (Intel Xeon), summing to 14 min.", "r²SCAN single point, 5 runs: from 21 s (20 atoms, 48 k-points) to 41 s (40 atoms, 9 k-points, cell with vacuum) on 4 vCPUs (Intel Xeon), summing to 2.7 min.", "r²SCAN single point with band energies, 3 runs (60 atoms, cell with vacuum): from 92 s (16 k-points, bands at 28 k-points) to 3.4 min (20 k-points, bands at 29 k-points) on 16 vCPUs (Intel Xeon), summing to 7.5 min.", "r²SCAN single point with band energies, 2 runs (20 atoms, 36 k-points, bands at 1 k-point): 15 to 16 s each on 4 vCPUs (Intel Xeon).", "HSE06 single point with band energies (20 atoms, 36 k-points, bands at 3 k-points): 34 s on 16 vCPUs (Intel Xeon).", "HSE06 single point, 3 runs (40 atoms, cell with vacuum): from 1.9 min to 2.5 min (both of those: 6 k-points) on 16 vCPUs (Intel Xeon), summing to 6.5 min.", "Together these used 14 vCPU-hours.", "These runs were for 4 cuts of its faces together."]}}